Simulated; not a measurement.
{"formula": "BiAuO3", "space_group": "Cmcm", "property": "electric field gradients and quadrupole couplings", "method": {"name": "r²SCAN", "program": "dft", "known_error": "These runs use's own PAW data, which differ from the ground state's."}, "notes": ["Spin–orbit coupling is left out, which can move the gradients at and beside Bi and Au. In our tests it moved some heavy elements' by next to nothing, and Bi's in Bi₂Se₃ by over half.", "The remaining notes are on the crystal's structure and ground state.", "The ground state's two gaps alone don't show whether spin–orbit coupling has inverted the bands."], "caution": "The crystal's structure or ground state is in some doubt; see the notes after the results.", "values": {"sites": {"Bi": {"Vzz_1e21_V_per_m2": 22.2, "asymmetry": 0.09, "Vzz_axis": "at 60° to its shortest bond (to O)", "isotope": "209Bi", "quadrupole_coupling_size_MHz": 227, "highest_NQR_line_MHz": 37.8}, "Au": {"Vzz_1e21_V_per_m2": -13.6, "asymmetry": 0.11, "isotope": "197Au", "quadrupole_coupling_size_MHz": 180, "highest_NQR_line_MHz": 90.1}, "O1": {"Vzz_1e21_V_per_m2": 15.0, "asymmetry": 0.61, "isotope": "17O", "quadrupole_coupling_size_MHz": 9.28, "highest_NQR_line_MHz": 2.62}, "O2": {"Vzz_1e21_V_per_m2": 8.76, "asymmetry": 0.14, "isotope": "17O", "quadrupole_coupling_size_MHz": 5.42, "highest_NQR_line_MHz": 1.62}}}, "structure": {"cell": {"a": 3.903, "b": 6.697, "c": 11.576}, "sites": [["Bi", "4a", 0, 0, 0], ["Au", "4c", 0, 0.3428, 0.25], ["O", "4c", 0, 0.9185, 0.25], ["O", "8f", 0, 0.3354, 0.0787]], "relaxed_in": "r²SCAN", "starting_structure": "a calculated one from the Alexandria database"}, "ground_state": {"method": "r²SCAN", "program": "dft", "energy_above_hull_meV_per_atom": 111, "magnetic_order": "none"}, "notes_on_the_results": {"notes": ["The gradients are for atoms at rest. Vzz is the tensor's principal value of largest size. A coupling is the size of eQVzz/h, for the isotope's tabulated quadrupole moment Q (Stone, IAEA, INDC(NDS)-0833, 2021, and for Bi arXiv:2503.19488). A site's number counts its element's sites in the structure's order.", "Among the atoms of Bi, Vzz lies along 2 different directions.", "By Löwdin's projections in the DFT code, Bi's p orbital along the axis of Vzz holds 0.51 electrons, and the two across it 0.52 each on average. These counts move charge from anions to cations, so they compare only between sites with like neighbours, and to about 0.03 electron. In our tests an imbalance of under 0.2 electron followed the gradient poorly.", "The gradient at Au is less sure than the known error says. Those of linear gold(I) were 11 to 38% too small, and those of square-planar gold(III) up to 1.9 mm/s off, most of all where the measured one is near zero.", "The remaining notes are on the crystal's structure and ground state.", "Another structure of this formula, one built by analogy with a form of LaAuO₃, in space group Pbcm, lies 105 meV per atom below the crystal.", "In r²SCAN, a gap as narrow as this crystal's is often half the real one, or less."]}, "run_times": {"this_property": ["r²SCAN single point with electric field gradients (10 atoms, 2,904 k-points): 3.8 min on 4 vCPUs (Intel Xeon).", "r²SCAN single point with electric field gradients on a coarser k-mesh as a check (10 atoms, 1,280 k-points): 65 s on 4 vCPUs (Intel Xeon).", "r²SCAN single point (10 atoms, 600 k-points): 16 s on 4 vCPUs (AMD EPYC).", "Together these used 21 vCPU-minutes."]}}